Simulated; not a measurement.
{"formula": "Ba6TeSe5", "space_group": "C2/m", "property": "lattice thermal conductivity", "of": {"temperature_K": 300}, "method": {"name": "the phonons' Boltzmann equation with three-phonon, four-phonon and isotope scattering, and wave-like tunnelling between branches, on forces from r²SCAN+rVV10", "program": "The DFT code, phono3py 4.13 and FourPhonon 1.3, with our own scripts for the force constants", "known_error": "In our test of r²SCAN near 300 K on 44 crystals that are bonded in three dimensions, it lay typically 13% above single crystals' measured values and 50% above polycrystals', and one in ten was off by a factor of 2."}, "notes": ["Te and Se are ordered here on sites with like surroundings, over which a real sample may mix them at random. The conductivity is the ordered model's. Scattering by disorder is left out, so the disordered alloy's may be several times lower, above all where it mixes unlike masses.", "The conductivity is a mean over directions, for the perfect lattice as it is at 0 K, whether or not that survives to this temperature.", "The force constants were fitted to the forces in 118 randomly displaced supercells, with Born charges found by perturbation theory with r²SCAN.", "The strongest bonds set the cubic forces' share, which says little of a loosely held atom.", "The carriers' medians are weighted by the heat that each mode carries, and that of the free path needn't be the product of the other two. These medians follow whichever modes still carry the heat, so more scattering can raise them.", "Branches are counted from the lowest at each wavevector.", "The phonons' mesh has 810 wavevectors, and a listed mode's share of the heat is that of all its equivalent wavevectors together. The modes nearest Γ also stand for the longer waves that the mesh misses, so their shares, and those of the lowest frequencies, depend on the mesh.", "Tunnelling between branches is in the conductivity, and is left out of the shares of the heat and of the medians.", "This cell is nearly made up of copies of a smaller one, whose branches it folds together, so tunnelling's share isn't settled. In our test, on structures that a learned potential relaxed and with its forces, practically pure MgO, Si and AlN in cells of 16 to 64 atoms got 11 to 25% less conductivity than in their own cells, and up to 22% of it counted as tunnelling, against under 1%.", "An element's sites are numbered in the order in which the structure lists them.", "Wavevectors q are in the reciprocal axes of the conventional cell. After ≡ comes the shortest equivalent one.", "The values leave out spin–orbit coupling.", "The remaining notes are on the crystal's structure and ground state.", "The gap in r²SCAN+rVV10 is typically 20 to 30% too narrow, by our tests.", "With spin–orbit coupling a gap in r²SCAN+rVV10 is usually too narrow, so it needn't be nearer the real one than the gap without."], "values": {"conductivity_W_per_m_K": 4.7, "conductivity_by_axis_W_per_m_K": {"a": 5.0, "b": 4.4, "c": 5.0}, "principal_conductivities_W_per_m_K": [4.4, 4.7, 5.1], "isotopically_pure_conductivity_W_per_m_K": 4.8, "conductivity_in_100_nm_grains_W_per_m_K": 3.2, "conductivity_by_axis_within_one_100_nm_grain_W_per_m_K": {"a": 3.3, "b": 2.9, "c": 3.3}, "frequency_below_which_heat_is_carried_in_100_nm_grains_cm-1": {"50%": 54, "90%": 91}, "percent_of_heat_by_the_lowest_three_branches_in_100_nm_grains": 48, "lattice_thermal_diffusivity_mm2_per_s": 4.3, "isochoric_heat_capacity_MJ_per_m3_K": 1.09, "heat_carriers": {"median_free_path_nm": 33, "median_speed_km_per_s": 1.7, "median_lifetime_ps": 18, "percent_of_heat_capacity_that_carries_half_the_heat": 3.7}, "frequency_below_which_heat_is_carried_cm-1": {"50%": 45, "90%": 87}, "percent_of_heat_by_frequency_cm-1": {"0 to 10": 4, "10 to 20": 14, "20 to 30": 12, "30 to 40": 14, "40 to 50": 12, "50 to 60": 13, "60 to 70": 10, "70 to 80": 6, "80 to 90": 7, "90 to 100": 4, "over 100": 4}, "percent_of_heat_by_branch": {"1": 29, "2": 17, "3": 15, "4": 4, "5": 4, "6": 4, "7 to 36": 27}, "modes_that_carry_the_most_heat": [{"branch": 3, "at": "q = (0, 0, 1/9)", "equivalent_wavevectors": 2, "frequency_cm-1": 17, "speed_km_per_s": 3.4, "lifetime_ps": 160, "percent_of_heat": 1.7}, {"branch": 2, "at": "q = (1/9, 0, −1/9)", "equivalent_wavevectors": 2, "frequency_cm-1": 10, "speed_km_per_s": 1.7, "lifetime_ps": 590, "percent_of_heat": 1.6}, {"branch": 3, "at": "q = (1/9, 0, 0)", "equivalent_wavevectors": 2, "frequency_cm-1": 16, "speed_km_per_s": 3.4, "lifetime_ps": 140, "percent_of_heat": 1.6}, {"branch": 1, "at": "q = (0, 1/5, 0)", "equivalent_wavevectors": 2, "frequency_cm-1": 8, "speed_km_per_s": 1.7, "lifetime_ps": 540, "percent_of_heat": 1.5}, {"branch": 1, "at": "q = (0, 1/5, 1/9)", "equivalent_wavevectors": 4, "frequency_cm-1": 12, "speed_km_per_s": 1.8, "lifetime_ps": 250, "percent_of_heat": 1.4}, {"branch": 1, "at": "q = (1/9, 0, −1/9)", "equivalent_wavevectors": 2, "frequency_cm-1": 9, "speed_km_per_s": 1.7, "lifetime_ps": 490, "percent_of_heat": 1.3}, {"branch": 1, "at": "q = (1/9, 1/5, 0)", "equivalent_wavevectors": 4, "frequency_cm-1": 12, "speed_km_per_s": 1.8, "lifetime_ps": 240, "percent_of_heat": 1.3}, {"branch": 1, "at": "q = (1/9, 1/5, 1/9)", "equivalent_wavevectors": 4, "frequency_cm-1": 16, "speed_km_per_s": 1.6, "lifetime_ps": 260, "percent_of_heat": 0.9}], "heat_capacity_weighted_anharmonic_linewidth_percent_of_frequency": 1.0, "cubic_forces_at_classical_thermal_displacements_percent_of_harmonic": 20, "four_phonon_percent_of_heat_carrying_phonons_scattering": 13, "tunnelling_percent_of_conductivity": null}, "structure": {"cell": {"a": 8.182, "b": 14.168, "c": 8.178, "beta": 109.5}, "sites": [["Ba", "4i", 0.2577, 0, 0.7442], ["Ba", "8j", 0.2435, 0.3284, 0.7458], ["Te", "2a", 0, 0, 0], ["Se", "2d", 0, 0.5, 0.5], ["Se", "4g", 0, 0.3331, 0], ["Se", "4h", 0, 0.1647, 0.5]], "relaxed_in": "r²SCAN+rVV10", "starting_structure": "a calculated one from the Alexandria database"}, "ground_state": {"method": "r²SCAN+rVV10", "program": "dft", "energy_above_hull_meV_per_atom": 11, "magnetic_order": "none"}, "notes_on_the_results": {"notes": ["The direction of the lowest principal value lies along b.", "The conductivity would be 19% higher without four-phonon scattering, and 1% lower in the relaxation-time approximation.", "Our own correction for the longest sound waves, which phono3py's mesh samples poorly, gives 6% of the conductivity.", "The grains' walls are taken to scatter every phonon. The conductivity in grains includes 0.22 W/(m K) of tunnelling, which was calculated again with the walls' scattering added to the modes' widths. The values by axis within one grain include tunnelling.", "Tunnelling isn't calculated again for the mean values without four-phonon scattering and with one isotope of each element, but is held at 0.22 W/(m K).", "By the fitted force constants, the lowest optical mode at Γ is 65 cm⁻¹, with 68% of its kinetic energy on Ba (39% on Ba1 and 29% on Ba2) and 28% on Te; and the lowest mode of the waves that double the cell, at the zone-boundary point q = (1, 0, 0) ≡ (0, 1, 0), is 39 cm⁻¹, with 57% of its kinetic energy on Ba (41% on Ba1 and 16% on Ba2), 22% on Te and 21% on Se (11% on Se1). Under 40 cm⁻¹ the fit can be off by tens of cm⁻¹, and can hide a weak instability. A mode can be low because its atoms are heavy, so these shares needn't show which atom is held most loosely.", "A separate calculation of its harmonic spectrum, by frozen waves, found no imaginary mode at its own wavevectors."]}, "run_times": {"this_property": ["Drawing of randomly displaced supercells: 1 s on 4 vCPUs (AMD EPYC).", "r²SCAN+rVV10 single point, 122 runs: from 8 s (48 atoms, 4 k-points) to 46 s (60 atoms, 12 k-points) on 16 vCPUs, summing to 32 min.", "r²SCAN DFPT permittivity and Born charges with their ground state (12 atoms, 36 k-points, further k-points of its own for the field's response): 31 s on 16 vCPUs (AMD EPYC).", "phono3py and FourPhonon, phonon Boltzmann transport with three-phonon scattering and randomly sampled four-phonon processes, after a fit of force constants to given forces (12 atoms, 810 three-phonon q-points): 5.7 min on 16 vCPUs (Intel Xeon).", "Together these used 10 vCPU-hours."]}}